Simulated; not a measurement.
{"formula": "Bi2(SO4)(TeO3)2", "space_group": "C2/c", "property": "point defect", "of": {"defect": "Bi vacancy"}, "method": {"name": "r²SCAN supercell at one k-point, searched from several starting structures in PBEsol, corrected for its size, and set against HSE06's band edges", "program": "VASP 6.6.1, with our DFT code for the band edges and the permittivity, and pydefect 0.10.1 for the correction", "known_error": "This sort of defect wasn't checked systematically, but donors' levels deeper than 0.1 eV were 0.4 eV from measured ones on average, and anion vacancies' 0.6 eV; formation energies were 0.5 eV off for Schottky and Frenkel pairs, nearly all in halides, and a like calculation of neutral oxygen vacancies was 0.8 eV off."}, "notes": ["Charges from +3 to −3 were calculated, in a supercell of 90 atoms whose images lie 9.6 Å apart. There, at one mean-value k-point, away from Γ, VASP relaxed 63 defect structures with PBEsol, and then, with r²SCAN, the best at each charge that the defect held. A relaxation stops, often at its first step in the second functional, once it is predicted to gain under 4 meV more in the first or 8 meV in the second, and that gain is counted. One that runs out of steps may have up to 50 meV left. The size correction (after Kumagai and Oba) uses a static permittivity of 14 to 21 by axis.", "The band edges are HSE06's, by our DFT code, 4.9 eV apart. Aligned by the mean electrostatic potential, HSE06's valence-band top lies 0.62 eV below r²SCAN's, and its conduction-band bottom 0.29 eV above r²SCAN's, whose gap is 4.03 eV with the supercell's settings. These values leave out spin–orbit coupling, which narrows the ground state's gap by 0.38 eV. Unless it is said below, a deep level stays put while those edges move, so its depth changes by that edge's shift.", "Each charge's spin was chosen at a k-point that splits degenerate levels, and in PBEsol unless another came close there, so a higher one may be the true one. Only the nearest neighbours are listed, so longer bonds may be left out.", "The remaining notes are on the crystal's structure and ground state.", "With spin–orbit coupling a gap in r²SCAN is usually too narrow, so it needn't be nearer the real one than the gap without."], "caution": "Some of these results are doubtful; see the notes after them.", "structure": {"cell": {"a": 15.829, "b": 7.563, "c": 8.117, "beta": 112.79}, "sites": [["Bi", "8f", 0.1814, 0.1479, 0.1436], ["Te", "8f", 0.1139, 0.4263, 0.4647], ["S", "4e", 0, 0.8979, 0.25], ["O", "8f", 0.0128, 0.214, 0.9083], ["O", "8f", 0.0833, 0.0093, 0.2988], ["O", "8f", 0.1244, 0.3703, 0.2461], ["O", "8f", 0.1957, 0.2665, 0.6218], ["O", "8f", 0.2013, 0.3879, 0.0056]], "relaxed_in": "r²SCAN", "starting_structure": "a calculated one from the Materials Cloud three-dimensional crystals database, as copied in the data set Massive Atomic Diversity"}, "values": {"stable_charges": null, "transition_levels": null, "formation_energy_with_fermi_level_at_valence_band_top_eV": null, "formation_energy_with_fermi_level_in_mid_gap_eV": null}, "ground_state": {"method": "r²SCAN", "program": "our DFT code", "energy_above_hull_meV_per_atom": 0, "magnetic_order": "none"}, "notes_on_the_results": {"notes": ["The defect's levels aren't settled, since at a charge of +3 and +1 the whole cell rearranged.", "The study goes on without counting those runs of the defect, so none of the numbers below is settled. As the Fermi level rises through the gap, the defect's charge goes from +3 to +2, then +1, then −1, then −3. (+3/+2) lies 0.13 eV above the valence-band top and 4.81 eV below the conduction-band bottom. (+2/+1) lies 0.60 eV above the valence-band top and 4.34 eV below the conduction-band bottom. (+1/−1) lies 1.62 eV above the valence-band top and 3.32 eV below the conduction-band bottom. It takes more than one electron at once (negative U), and there the charge 0 lies 0.40 eV higher. (−1/−3) lies 1.73 eV above the valence-band top and 3.21 eV below the conduction-band bottom. It takes more than one electron at once, but there the charge −2 lies 0.02 eV higher with its hole self-trapped (and its self-interaction taken out), so near that a negative U isn't shown.", "At a charge of −3, its 6 nearest O (at first 2.22 to 2.66 Å away) move by 0.1 to 0.4 Å outwards. At a charge of −1, one O atom nearby moves 1.4 Å, and then has 1 Te at 1.81 Å, while one other O atom moves 0.7 Å away from the site, and 4 atoms have between them formed 2 Bi–O bonds of 2.46 to 2.50 Å. At a charge of +1, with two unpaired electrons and 97% of the atoms' spin on two O, one O atom nearby moves 1.1 Å towards the site, and then has 1 O at 1.23 Å, while 4 other O atoms move 0.6 to 1.0 Å, and 4 atoms have between them formed 1 O–O bond of 1.23 Å and 1 O–Te bond of 2.01 Å. At a charge of +2, with one unpaired electron and 93% of the atoms' spin on two O, one O atom nearby moves 2.0 Å, into the empty site, and then has 2 O at 1.27 to 1.49 Å, and 8 atoms have between them formed 2 O–O bonds of 1.27 to 1.49 Å, 1 O–Te bond of 1.99 Å and 2 Bi–O bonds of 2.53 Å. At a charge of +3, one O atom nearby moves 2.4 Å, into the empty site, and then has 1 O at 1.23 Å, while 3 other O atoms move 1.2 to 1.4 Å towards the site, and 5 atoms have between them formed 2 O–O bonds of 1.23 to 1.57 Å and 1 O–Te bond of 2.04 Å.", "Formation energy, not settled: 2.29 eV with the Fermi level in mid-gap (2.26 eV at the valence-band top and −5.12 eV at the conduction-band bottom), under the conditions of growth that favour the defect most, with a chemical potential, counted from the element at 0 K, of −2.31 eV for Bi, in equilibrium with O₂ gas at 1000 K and 1 bar and solid Te₂SO₇ from the Materials Project. Under the conditions that favour it least, it costs 1.46 eV more. Where the energy is below zero, the defect would form until it had moved the Fermi level.", "At a charge of +1 the defect can capture an electron from the conduction-band bottom, which frees 2.91 eV. Its luminescence isn't settled, since its levels aren't, so these numbers are only for information. The atoms then move, by 8.4 amu^½ Å in mass-weighted distance, and give 1.70 eV to phonons, so the emission peaks at 1.21 eV. Of that relaxation, 0.31 eV is the correction for the cell's size, mostly for the ions' polarisation beyond it. The motion and its forces are only those within the cell. By the forces that set off that motion, the phonons' mean energy is 56 meV, and so the Huang–Rhys factor is 31. That makes the band 0.72 eV wide at half its height in the cold, and 0.81 eV at 300 K. The two states' parabolas cross 0.22 eV up, which is the classical barrier to capture without light. Any error in HSE06's gap passes into these energies. This capture is at the level (+1/0), 2.03 eV above the valence-band top and 2.91 eV below the conduction-band bottom. That isn't among the levels above, since the state at a charge of 0 misses being stable by 0.40 eV where it comes nearest. In that state, with one unpaired electron and 93% of the atoms' spin on two O, one O atom nearby moves 1.1 Å, and then has 1 S at 1.59 Å, while 5 other O atoms move 0.6 to 0.9 Å, and 4 atoms have between them formed 1 O–O bond of 1.32 Å and 1 O–Te bond of 2.07 Å.", "At a charge of +3, +2 and +1 at least one starting structure didn't settle, or rearranged the whole cell, and is left out. At the higher charges, the vacancy's holes can bond the anions around it in many ways. So further starting structures brought those anions together, or moved one towards the empty site. The most promising new structures, if any, were also relaxed in r²SCAN, and count where it finds them clearly lower. A still lower one isn't ruled out. That near the valence-band top, and at so high a charge, (+3/+2) may not lie in the gap at all, given the error of the correction for the cell's size.", "These further numbers aren't settled. States at a charge of +3 and +1 aren't counted, since the whole cell rearranged. If they are counted, then by r²SCAN's own states, at +3, +2, +1, 0, −1, −2 and −3, without the trapped one, (+3/+1) lies 0.80 eV above the valence-band top, and the uncounted state at a charge of +1 misses being stable by 0.22 eV.", "The remaining notes are on the crystal's structure and ground state.", "Without spin–orbit coupling, a wide gap in r²SCAN of an oxide of Bi is typically within about 10% of the measured edge of absorption."]}, "run_times": {"this_property": ["Our DFT code, r²SCAN single point (30 atoms, 3×3×3 k-mesh): 16 s on 4 vCPUs (AMD EPYC).", "Our DFT code, HSE06 single point with band energies (30 atoms, 16 k-points, bands at 2 k-points): 2.5 min on 16 vCPUs (AMD EPYC).", "Our DFT code, r²SCAN single point with band energies (30 atoms, 48 k-points, bands at 4 k-points): 12 s on 16 vCPUs (AMD EPYC).", "Our DFT code, r²SCAN DFPT Γ-point phonons, permittivity and Born charges with their ground state (30 atoms, 3×3×3 k-mesh, further k-points of its own for the field's response): 1.8 min on 16 vCPUs (AMD EPYC).", "Our DFT code, r²SCAN DFPT Γ-point phonons with their ground state (30 atoms, 100 k-points): 4.0 min on 16 vCPUs (AMD EPYC).", "pydefect, finite-size charge corrections, 91 runs: 2 to 8 s each on 4 vCPUs, summing to 4.7 min.", "Its runs, timed or not, include those on the perfect crystal, and any on an element, but not those behind its hull of competing phases."]}}